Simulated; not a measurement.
{"material": "amorphous Ta₉₅W₅ oxide", "family": "optical oxide films and glasses", "design": {"base": "Ta", "second": "W", "second_percent": 5, "third": null, "third_percent": 0, "fourth": null, "fourth_percent": 0}, "nominal_atomic_percent": {"O": 71.63, "Ta": 26.95, "W": 1.42}, "method": "One cell of this glass, which learned potentials quenched from the melt and DFT then relaxed. One cell's values scatter about the glass's. Springs kept the hot anions from pairing. So fast a quench leaves more disorder than a real glass has, and the composition may really crystallise or unmix. VASP then calculated the cells in r²SCAN+rVV10 at one k-point, without spin. A cell counts as relaxed if no force is over 0.15 eV/Å. A learned potential proposes how the ions follow a strain or a field, and directions in which it slides are pinned. That can leave one cell's modulus a fifth too high. The moduli are Voigt's averages, an upper bound. Neighbours are counted within 1.32 times the cation's usual distance to its three nearest anions, and their means are over the cations. The mean bond length averages each kind of bond's median. The formation energy is from the elements' crystals and molecules, whose runs had their own cutoff and k-meshes, with no correction. The electrons' responses are plain r²SCAN's. The spectrum is of independent electrons on a finer mesh, with the empty bands raised by HSE06's shift. Tauc's line is fitted where α is 30,000 to 200,000 per cm, and no gap is given where it ends well below the cells' lowest transitions. The index is at 633 nm, from ε∞ in a finite field, with that spectrum's dispersion.", "check_against_measurements": {"summary": "Against measurements on dense films and bulk glasses of oxides and oxynitrides, this method's mean error, and its root-mean-square error in a change, were: density 1% low and 5% (45 cases); Young's modulus 18% low and 21% (29 cases); index 1% high and 3% (34 cases); dielectric constant κ 3% low and 37% (76 cases); Tauc gap 13% low and 23% (31 cases, and 1 with no value). Over amorphous materials of all sorts, they were 1% high and 2% for 50 bond lengths, and 1% high and 13% for 53 coordination numbers. No formation energy or thermal conductivity was compared.", "properties": {"density": {"bar": "met", "least_change_taken_as_resolved": "12%"}, "Young's modulus": {"bar": "missed, with an error in a change of 21% (23% among films), against a bar of 11% and 64% for predicting no change", "least_change_taken_as_resolved": "26%"}, "refractive index": {"bar": "missed, with an error in a change of 4.1% among films, against a bar of 3.5% and 19% for predicting no change", "least_change_taken_as_resolved": "7%"}, "dielectric constant κ": {"bar": "missed, with an error in a change of 37% (45% among films), against a bar of 15% and 90% for predicting no change", "least_change_taken_as_resolved": "57%"}, "Tauc gap": {"bar": "missed, with an error in a change of 23%, against a bar of 9% and 39% for predicting no change", "least_change_taken_as_resolved": "26%"}, "mean bond length": {"bar": "missed, with an error in a change of 2.7% among films, against a bar of 2% and 22% for predicting no change", "least_change_taken_as_resolved": "4%"}, "mean coordination number": {"bar": "missed, with an error in a change of 13% (15% among films), against a bar of 10% and 69% for predicting no change", "least_change_taken_as_resolved": "17%"}}}, "atoms_in_the_cell": {"O": 71, "Ta": 26, "W": 2}, "density_g_per_cm3": 7.343, "youngs_modulus_gpa": 90.793, "mean_coordination": 5.75, "mean_bond_length_angstrom": 1.956, "formation_energy_ev_per_atom": -2.955, "static_dielectric_constant": 19.13, "refractive_index": 2.099, "tauc_gap_ev": 4.537, "bulk_modulus_gpa": 67.632, "shear_modulus_gpa": 35.57, "electronic_dielectric_constant": 4.211, "hse06_gap_between_levels_at_gamma_ev": 4.45, "failures": [], "structure_from_the_learned_potential": {"cubic_cell_side_angstrom": 11.259, "positions_angstrom": {"O": [[1.548, 1.919, 4.35], [2.263, 8.951, 0.737], [2.746, 10.751, 5.779], [7.28, 10.718, 6.701], [2.671, 3.828, 2.455], [6.506, 6.233, 6.444], [9.718, 8.001, 0.866], [8.325, 2.974, 10.831], [0.427, 8.004, 2.589], [10.918, 0.508, 5.392], [5.064, 10.971, 2.763], [9.604, 0.881, 9.658], [0.746, 6.783, 10.964], [5.421, 1.045, 5.705], [11.128, 10.071, 11.253], [8.558, 9.664, 10.329], [10.348, 8.448, 8.702], [6.399, 3.644, 1.406], [4.982, 9.395, 4.903], [0.22, 10.887, 2.682], [3.03, 0.903, 9.371], [5.471, 4.823, 8.309], [2.425, 9.127, 7.569], [2.534, 0.506, 0.941], [2.886, 7.707, 5.134], [0.739, 5.185, 3.986], [2.696, 10.342, 3.2], [9.099, 3.401, 2.544], [9.337, 6.939, 3.889], [7.245, 2.103, 3.346], [4.688, 2.521, 3.259], [6.54, 11.24, 9.389], [1.089, 3.978, 6.406], [7.44, 7.343, 8.806], [7.3, 9.602, 1.659], [10.346, 2.446, 7.528], [6.821, 7.75, 3.947], [4.099, 2.645, 0.309], [8.171, 4.276, 8.343], [0.71, 9.489, 4.957], [9.141, 4.878, 5.593], [0.153, 7.061, 5.597], [6.367, 8.603, 10.826], [8.78, 7.344, 6.479], [0.622, 1.515, 10.816], [10.733, 5.68, 7.645], [9.265, 6.422, 10.097], [7.346, 4.893, 3.956], [9.308, 0.948, 1.252], [9.425, 9.552, 4.615], [0.761, 10.724, 8.784], [1.753, 1.384, 7.103], [7.646, 1.932, 8.097], [7.214, 10.835, 4.15], [9.643, 10.658, 7.389], [8.633, 1.621, 5.322], [6.819, 0.923, 0.84], [4.704, 7.971, 7.312], [4.792, 8.496, 1.845], [4.862, 6.762, 9.991], [10.545, 3.921, 9.894], [0.236, 4.56, 1.431], [4.497, 5.601, 1.365], [5.284, 2.293, 7.963], [2.001, 3.818, 10.565], [7.102, 6.59, 0.766], [10.609, 3.245, 4.668], [0.316, 2.146, 2.021], [4.424, 10.743, 7.737], [6.829, 3.442, 5.884], [4.801, 10.547, 0.115]], "Ta": [[2.472, 1.851, 10.808], [6.677, 10.555, 11.116], [8.541, 3.352, 4.352], [8.272, 7.772, 10.961], [11.072, 0.591, 1.089], [1.325, 11.09, 4.281], [9.24, 2.686, 9.127], [5.993, 0.478, 7.62], [4.536, 3.701, 1.743], [0.508, 4.848, 10.945], [0.999, 3.499, 3.129], [5.322, 7.108, 0.522], [11.082, 5.177, 5.696], [0.383, 8.334, 0.753], [10.203, 10.377, 9.134], [7.898, 2.447, 1.302], [3.496, 10.163, 1.487], [8.87, 11.039, 5.643], [7.773, 6.43, 4.956], [9.461, 6.909, 8.169], [10.74, 8.166, 4.252], [5.785, 6.726, 8.172], [2.435, 11.001, 7.837], [5.748, 1.102, 3.927], [6.316, 9.407, 3.228], [0.357, 2.18, 6.183]], "W": [[3.649, 8.915, 6.035], [6.623, 3.528, 7.612]]}}, "structure_relaxed_by_dft": {"cubic_cell_side_angstrom": 11.197, "positions_angstrom": {"O": [[1.516, 1.921, 4.225], [2.38, 8.812, 0.827], [2.833, 10.663, 5.778], [7.305, 10.829, 6.757], [2.627, 4.06, 2.678], [6.534, 5.708, 6.602], [9.733, 7.94, 0.878], [8.041, 2.879, 10.585], [0.474, 8.009, 2.654], [10.759, 0.495, 5.272], [5.105, 10.921, 2.734], [9.439, 0.69, 9.338], [0.802, 6.795, 10.909], [5.346, 0.979, 5.656], [11.139, 9.992, 0.038], [8.542, 9.757, 10.405], [9.737, 8.116, 9.108], [6.241, 3.619, 1.344], [5.045, 9.368, 4.878], [0.267, 10.977, 2.707], [2.836, 1.148, 9.216], [5.312, 4.798, 8.478], [2.628, 9.059, 7.6], [2.441, 0.37, 0.717], [2.944, 7.663, 5.101], [0.541, 5.247, 3.866], [2.733, 10.406, 3.185], [8.951, 3.561, 2.365], [9.545, 6.71, 4.277], [7.241, 2.104, 3.23], [4.643, 2.521, 3.274], [6.524, 0.186, 9.381], [0.966, 3.997, 6.119], [7.364, 6.96, 9.055], [7.369, 9.576, 1.719], [10.195, 2.444, 7.373], [6.977, 7.75, 4.145], [3.78, 2.719, 0.445], [8.207, 4.434, 8.206], [0.746, 9.524, 5.03], [9.146, 4.658, 5.636], [0.332, 7.189, 5.776], [6.489, 8.572, 10.795], [8.711, 7.073, 6.727], [0.444, 1.338, 10.496], [10.84, 5.568, 7.694], [9.47, 6.003, 10.307], [7.366, 4.951, 3.927], [9.399, 1.169, 1.199], [9.35, 9.437, 4.496], [0.744, 10.431, 8.678], [1.577, 1.267, 6.911], [7.512, 2.161, 7.891], [7.241, 10.835, 4.163], [9.652, 10.215, 7.208], [8.55, 1.638, 5.283], [6.825, 0.887, 0.922], [4.903, 7.859, 7.177], [4.939, 8.446, 1.988], [4.722, 6.912, 10.047], [10.375, 3.669, 9.8], [0.033, 4.567, 1.396], [4.523, 5.654, 1.412], [5.2, 2.52, 7.661], [1.667, 3.893, 10.434], [7.192, 6.555, 0.741], [10.503, 3.008, 4.288], [0.888, 2.191, 1.59], [4.414, 10.854, 7.823], [6.725, 3.337, 5.637], [4.838, 10.408, 0.096]], "Ta": [[2.185, 2.01, 10.701], [6.741, 10.549, 11.037], [8.502, 3.312, 4.226], [8.395, 7.776, 10.799], [11.102, 0.583, 1.017], [1.409, 11.134, 4.291], [9.111, 2.51, 9.003], [5.963, 0.679, 7.574], [4.399, 3.756, 1.819], [0.128, 4.954, 10.827], [0.883, 3.549, 2.98], [5.43, 7.127, 0.638], [10.972, 5.406, 5.596], [0.485, 8.297, 0.797], [10.104, 10.094, 8.98], [7.797, 2.524, 1.205], [3.509, 10.199, 1.432], [8.823, 10.983, 5.545], [7.79, 6.336, 5.098], [9.247, 6.195, 8.319], [10.803, 8.219, 4.328], [5.637, 6.64, 8.397], [2.425, 10.969, 7.799], [5.747, 1.111, 3.893], [6.371, 9.327, 3.239], [0.242, 2.226, 6.019]], "W": [[3.727, 8.856, 6.019], [6.529, 3.781, 7.337]]}}, "run_times": ["melt and quench on the learned potential PET-MAD-S 1.6 (with VASP's single points, to correct its pressure), 6 runs (99 to 102 atoms): 6,195 to 11,674 s each on 4 vCPUs (AMD EPYC, Intel Xeon).", "r²SCAN+rVV10 relaxation in VASP, 6 runs (99 to 102 atoms): 720 to 4,163 s each on 16 vCPUs (AMD EPYC, Intel Xeon).", "r²SCAN response to a field in VASP, 4 runs (99 to 102 atoms): 2,577 to 5,263 s each on 16 vCPUs (AMD EPYC).", "r²SCAN+rVV10 force constants in VASP, 4 runs (99 to 102 atoms): 669 to 727 s each on 16 vCPUs (AMD EPYC, Intel Xeon).", "r²SCAN+rVV10 elastic constants in VASP, 6 runs (99 to 102 atoms): 1,139 to 1,977 s each on 16 vCPUs (AMD EPYC, Intel Xeon).", "HSE06 levels in VASP, 4 runs (99 to 102 atoms): 262 to 434 s each on 16 vCPUs (AMD EPYC, Intel Xeon).", "r²SCAN optical spectrum in VASP, 4 runs (99 to 102 atoms): 647 to 1,040 s each on 16 vCPUs (AMD EPYC).", "r²SCAN response to a field in VASP (again, by damped steps, as the Born charges had missed their sum rule) (99 atoms): 6,047 s on 16 vCPUs (AMD EPYC)."]}